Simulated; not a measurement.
{"material": "amorphous La₀.₆B₀.₄O₁.₅ on monolayer WS₂", "family": "amorphous insulators on monolayer channels", "design": {"channel": "WS2", "host": "La", "guest": "B", "share": 0.4, "nitrogen": 0}, "what": "one cell of amorphous La₀.₆B₀.₄O₁.₅", "formula": "La24B16O60", "method": "Quenched from the melt with the learned potential PET-MAD, which also gave the vibrations, and relaxed with its cell in r²SCAN (our DFT code). The gap with vibrations is from one snapshot, so its difference from the gap at rest is noisy. A gap is at Γ. It passes over one filled level for every 20 anions, and up to as many empty ones that are spread over fewer than ten atoms. The optical permittivity is from r²SCAN in VASP.", "check_against_measurements": {"summary": "This method failed its check, against 20 barriers for holes by photoemission on MoS₂ and WS₂ of one or more layers. A change of insulator was 1.31 eV off (root mean square), where 0.5 was allowed and predicting no change gives 1.28. The values were 1.0 eV off, and the worst, one each of TiO₂ and ZnO, 2.5 eV. Three changes of channel on silica were 0.95 eV off, against 0.57. Six conduction edges by internal photoemission were from 0.4 eV too low to 1.4 eV too high. These figures are from before hydrogen was tethered to the anions in the melt. The channel's gap, which the barrier for electrons subtracts, is unchecked, as are the density, the permittivity and the bonds.", "properties": {}}, "caveats": ["By our own rule, a cell is partly crystallised if its cations' strongest Bragg peak is over half a perfect crystal's. Glassy ones have 0.15 to 0.4 of it, and some lie between.", "The hybrid's gaps of these glasses can miss those of real films by about 2 eV either way. Silica's is 9.9 eV against a measured 8.9 (Afanas'ev and Stesmans, 2000)."], "quench_ps": 13.8, "partly_crystallised": false, "density_g_cm3": 5.135, "optical_permittivity_zz": 3.572, "gap_ev": {"r2scan": 4.491, "hse06": 5.631, "dielectric_dependent_pbe0": 6.645, "dielectric_dependent_pbe0_with_vibrations": 6.453}, "cations": {"B": {"anions_around": 3.062, "median_bond_angstrom": 1.378}, "La": {"anions_around": 7.5, "median_bond_angstrom": 2.519}}, "largest_force_left_ev_angstrom": 0.049, "structure_from_learned_potential": {"lattice_angstrom": [[11.333, 0.0, 0.0], [0.0, 11.333, 0.0], [0.0, 0.0, 11.333]], "sites_fractional": [["B", 0.9243, 0.8606, 0.0301], ["B", 0.6135, 0.8347, 0.9151], ["B", 0.6689, 0.4029, 0.8254], ["La", 0.2398, 0.6463, 0.5968], ["La", 0.4402, 0.0917, 0.9612], ["O", 0.8823, 0.9246, 0.4739], ["O", 0.0026, 0.2706, 0.3164], ["B", 0.5537, 0.134, 0.6797], ["O", 0.0884, 0.6128, 0.4258], ["O", 0.4074, 0.073, 0.1839], ["O", 0.0385, 0.7635, 0.6345], ["O", 0.1536, 0.7065, 0.7989], ["O", 0.0265, 0.2411, 0.9508], ["B", 0.0429, 0.7131, 0.7417], ["O", 0.2758, 0.9701, 0.9329], ["O", 0.2809, 0.0021, 0.3346], ["O", 0.2098, 0.4047, 0.3563], ["O", 0.8931, 0.05, 0.8064], ["La", 0.3826, 0.4195, 0.9434], ["O", 0.5447, 0.6935, 0.4282], ["La", 0.137, 0.9031, 0.4939], ["O", 0.5234, 0.9072, 0.8824], ["B", 0.1387, 0.2735, 0.9994], ["O", 0.3143, 0.4666, 0.7432], ["La", 0.0772, 0.624, 0.9821], ["O", 0.6603, 0.7474, 0.8489], ["La", 0.5601, 0.7938, 0.2353], ["La", 0.944, 0.7001, 0.2884], ["O", 0.9139, 0.4975, 0.9981], ["O", 0.4917, 0.9774, 0.3519], ["O", 0.306, 0.8642, 0.6589], ["O", 0.7368, 0.3029, 0.8439], ["O", 0.0804, 0.1027, 0.4507], ["La", 0.3455, 0.8016, 0.8491], ["O", 0.351, 0.4929, 0.4805], ["La", 0.4731, 0.8785, 0.548], ["La", 0.9345, 0.4126, 0.7901], ["La", 0.1978, 0.2063, 0.2827], ["O", 0.0334, 0.8884, 0.9857], ["O", 0.3833, 0.799, 0.0842], ["La", 0.6215, 0.1551, 0.2352], ["O", 0.0463, 0.8802, 0.3013], ["O", 0.4265, 0.6183, 0.176], ["O", 0.8172, 0.1798, 0.1646], ["O", 0.7219, 0.8503, 0.5844], ["B", 0.1933, 0.4554, 0.7579], ["B", 0.38, 0.6774, 0.0823], ["La", 0.738, 0.6179, 0.0093], ["O", 0.1438, 0.3411, 0.0998], ["O", 0.6543, 0.8374, 0.0354], ["La", 0.9246, 0.0586, 0.2956], ["O", 0.0889, 0.0814, 0.1663], ["O", 0.5163, 0.2812, 0.0687], ["B", 0.7116, 0.9461, 0.0879], ["O", 0.2925, 0.7646, 0.436], ["O", 0.5494, 0.4032, 0.8084], ["O", 0.9028, 0.7471, 0.0658], ["O", 0.7049, 0.6549, 0.2143], ["O", 0.8813, 0.4926, 0.3126], ["La", 0.8115, 0.1475, 0.9578], ["La", 0.1012, 0.0577, 0.8541], ["La", 0.8022, 0.0483, 0.6284], ["O", 0.1002, 0.0586, 0.6493], ["O", 0.7268, 0.1412, 0.4393], ["O", 0.1321, 0.6874, 0.1668], ["O", 0.602, 0.3097, 0.424], ["B", 0.806, 0.832, 0.4975], ["La", 0.4699, 0.3753, 0.617], ["La", 0.2579, 0.608, 0.306], ["La", 0.6831, 0.5096, 0.3522], ["O", 0.8152, 0.7201, 0.4536], ["O", 0.5699, 0.4805, 0.0309], ["O", 0.6722, 0.3724, 0.1804], ["O", 0.8665, 0.4802, 0.6104], ["O", 0.9502, 0.6549, 0.7967], ["O", 0.6256, 0.2198, 0.6113], ["O", 0.4698, 0.1759, 0.7513], ["O", 0.7332, 0.5069, 0.82], ["O", 0.148, 0.4502, 0.8691], ["B", 0.3926, 0.0163, 0.2922], ["B", 0.0538, 0.1358, 0.5667], ["B", 0.2981, 0.3895, 0.4388], ["La", 0.7699, 0.6509, 0.6679], ["O", 0.6049, 0.5389, 0.556], ["O", 0.3281, 0.6209, 0.9861], ["O", 0.7081, 0.9459, 0.2142], ["O", 0.5865, 0.0226, 0.6591], ["O", 0.2408, 0.226, 0.9486], ["O", 0.6468, 0.0505, 0.0409], ["B", 0.5879, 0.3797, 0.0931], ["B", 0.5325, 0.6348, 0.5343], ["O", 0.1203, 0.4618, 0.662], ["B", 0.654, 0.2232, 0.4868], ["La", 0.0057, 0.4188, 0.4714], ["La", 0.9251, 0.3573, 0.1574], ["La", 0.1853, 0.9074, 0.1484], ["O", 0.9759, 0.2231, 0.5955], ["O", 0.3322, 0.2816, 0.4746], ["O", 0.4629, 0.6786, 0.6228], ["O", 0.839, 0.9487, 0.0449]]}, "structure_after_r2scan": {"lattice_angstrom": [[10.631, -0.406, -0.212], [-0.406, 11.62, 0.235], [-0.212, 0.235, 11.716]], "sites_fractional": [["B", 0.9327, 0.872, 0.0269], ["B", 0.5865, 0.8469, 0.9319], ["B", 0.6367, 0.3866, 0.849], ["La", 0.2247, 0.6442, 0.6002], ["La", 0.4648, 0.1335, 0.9234], ["O", 0.8938, 0.9308, 0.4716], ["O", 0.0821, 0.3407, 0.3259], ["B", 0.5386, 0.1383, 0.6458], ["O", 0.0844, 0.5989, 0.4368], ["O", 0.3971, 0.066, 0.2235], ["O", 0.0052, 0.7441, 0.6251], ["O", 0.1342, 0.7209, 0.7936], ["O", 0.0384, 0.2439, 0.9524], ["B", 0.0169, 0.7125, 0.7374], ["O", 0.2893, 0.9942, 0.9295], ["O", 0.3277, 0.0099, 0.4104], ["O", 0.3634, 0.4196, 0.323], ["O", 0.8953, 0.0748, 0.8059], ["La", 0.3622, 0.4471, 0.9814], ["O", 0.5117, 0.6503, 0.3901], ["La", 0.1433, 0.9023, 0.4894], ["O", 0.5375, 0.941, 0.8813], ["B", 0.1613, 0.2737, 0.9918], ["O", 0.3137, 0.495, 0.7675], ["La", 0.0653, 0.6459, 0.9853], ["O", 0.561, 0.7402, 0.8884], ["La", 0.582, 0.7828, 0.242], ["La", 0.9322, 0.6782, 0.2902], ["O", 0.8951, 0.503, 0.9993], ["O", 0.5229, 0.9515, 0.3472], ["O", 0.3089, 0.8484, 0.6513], ["O", 0.7185, 0.3006, 0.8725], ["O", 0.0931, 0.1069, 0.4377], ["La", 0.3426, 0.8254, 0.8411], ["O", 0.3213, 0.4989, 0.5003], ["La", 0.4815, 0.8653, 0.5362], ["La", 0.9132, 0.4286, 0.8095], ["La", 0.2444, 0.2215, 0.3016], ["O", 0.0489, 0.9031, 0.9839], ["O", 0.3624, 0.7848, 0.1494], ["La", 0.6364, 0.1428, 0.2339], ["O", 0.0651, 0.8657, 0.2827], ["O", 0.4188, 0.5937, 0.1434], ["O", 0.8586, 0.1827, 0.1736], ["O", 0.728, 0.8504, 0.5854], ["B", 0.1858, 0.4734, 0.7798], ["B", 0.3627, 0.6837, 0.0908], ["La", 0.7199, 0.6251, 0.9976], ["O", 0.1913, 0.3366, 0.0863], ["O", 0.6514, 0.8467, 0.0397], ["La", 0.9413, 0.0352, 0.2827], ["O", 0.1217, 0.0954, 0.1862], ["O", 0.5095, 0.2652, 0.0802], ["B", 0.7196, 0.9515, 0.088], ["O", 0.2903, 0.7613, 0.4416], ["O", 0.5088, 0.3572, 0.8499], ["O", 0.9001, 0.7594, 0.0576], ["O", 0.7125, 0.6411, 0.2008], ["O", 0.8541, 0.4746, 0.3332], ["La", 0.8322, 0.1569, 0.9709], ["La", 0.1103, 0.0783, 0.8337], ["La", 0.8106, 0.0503, 0.6225], ["O", 0.0982, 0.0479, 0.6336], ["O", 0.7305, 0.1452, 0.445], ["O", 0.0856, 0.5953, 0.1798], ["O", 0.5825, 0.2766, 0.3805], ["B", 0.8054, 0.8407, 0.4933], ["La", 0.4478, 0.3801, 0.6508], ["La", 0.263, 0.6086, 0.3122], ["La", 0.6299, 0.4759, 0.3116], ["O", 0.7881, 0.7422, 0.433], ["O", 0.5806, 0.4629, 0.0453], ["O", 0.6991, 0.3448, 0.1678], ["O", 0.85, 0.473, 0.6246], ["O", 0.916, 0.6572, 0.7978], ["O", 0.6015, 0.2315, 0.5808], ["O", 0.451, 0.1702, 0.7168], ["O", 0.6842, 0.4954, 0.8128], ["O", 0.1367, 0.4751, 0.8863], ["B", 0.4133, 0.0077, 0.328], ["B", 0.0635, 0.1287, 0.5485], ["B", 0.3371, 0.4036, 0.436], ["La", 0.7533, 0.633, 0.6371], ["O", 0.5877, 0.5056, 0.5194], ["O", 0.3002, 0.6693, 0.9866], ["O", 0.7316, 0.9415, 0.211], ["O", 0.5784, 0.0323, 0.635], ["O", 0.2572, 0.241, 0.9242], ["O", 0.6554, 0.055, 0.0509], ["B", 0.5989, 0.3561, 0.0928], ["B", 0.5228, 0.6052, 0.5006], ["O", 0.1062, 0.4595, 0.6858], ["B", 0.6408, 0.218, 0.4668], ["La", 0.9916, 0.4114, 0.4887], ["La", 0.9518, 0.3823, 0.1761], ["La", 0.2126, 0.9419, 0.1381], ["O", 0.985, 0.2102, 0.5753], ["O", 0.3274, 0.2983, 0.4918], ["O", 0.4998, 0.6644, 0.5956], ["O", 0.8525, 0.9591, 0.0432]]}, "run_times": ["r²SCAN and HSE06 on the channel in our DFT code, 2 runs (3 to 12 atoms): 22 to 28 s each on 16 vCPUs (AMD EPYC, Intel Xeon).", "melt, quench and vibrations of the glass with PET-MAD, 6 runs (100 atoms): 2,052 to 2,520 s each on 4 vCPUs (AMD EPYC).", "r²SCAN relaxation of the glass in our DFT code, 6 runs (100 atoms): 241 to 827 s each on 16 vCPUs (AMD EPYC).", "levels of the glass in our DFT code, once with HSE06 and twice with dielectric-dependent PBE0, 6 runs (100 atoms): 228 to 467 s each on 16 vCPUs (AMD EPYC).", "melt and quench of the film with PET-MAD, 16 runs (127 atoms): 1,413 to 3,578 s each on 4 vCPUs (AMD EPYC).", "relaxation of the sheet on the film with PET-MAD and D3, 16 runs (163 atoms): 256 to 746 s each on 4 vCPUs (AMD EPYC, Intel Xeon).", "r²SCAN+rVV10 relaxation of the stack in our DFT code, 16 runs (163 atoms): 65 to 200 s each on 16 vCPUs (AMD EPYC)."]}